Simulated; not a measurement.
{"formula": "Bi4SnSe7", "space_group": "P-3m1", "property": "band gap", "method": {"name": "HSE06, without phonons or spin–orbit coupling, but for the values that name the coupling", "program": "dft", "known_error": "In our tests on 56 compounds of Tl, Pb or Bi, HSE06 without spin–orbit coupling missed the measured gap by 0.5 eV on average, and was usually too wide."}, "notes": ["The change that spin–orbit coupling makes to the gap is from HSE06 made self-consistent with it.", "The gap with the coupling is the one to compare with measurement.", "In our tests on 16 gaps under 4 eV, HSE06 with the coupling was 0.2 eV narrower than measured on average, and it can be 1 eV narrower in an ionic crystal."], "caution": "Some of these results are doubtful; see the notes after them.", "values": {"band_gap_eV": 0.74, "gap_type": "direct", "valence_top_at": "A", "conduction_bottom_at": "A", "least_direct_gap_eV": 0.74, "band_gap_with_spin_orbit_eV": 0.12, "least_direct_gap_with_spin_orbit_eV": 0.12}, "structure": {"cell": {"a": 4.157, "c": 23.003}, "sites": [["Bi", "2d", "1/3", "2/3", 0.1612], ["Bi", "2d", "1/3", "2/3", 0.4162], ["Sn", "1a", 0, 0, 0], ["Se", "1b", 0, 0, 0.5], ["Se", "2c", 0, 0, 0.2281], ["Se", "2d", "1/3", "2/3", 0.6511], ["Se", "2d", "1/3", "2/3", 0.9236]], "relaxed_in": "r²SCAN+rVV10", "starting_structure": "a calculated one from the Alexandria database"}, "ground_state": {"method": "r²SCAN+rVV10", "program": "dft", "energy_above_hull_meV_per_atom": 6, "band_gap_eV": 0.56, "band_gap_with_spin_orbit_eV": 0.0, "magnetic_order": "none"}, "notes_on_the_results": {"notes": ["In so narrow a gap the coupling may have inverted the bands, which this calculation doesn't check."]}, "run_times": {"this_property": ["HSE06 single point with band energies, 2 runs (12 atoms, bands at 7 k-points): 47 s (27 k-points) and 91 s (98 k-points) on 16 vCPUs (AMD EPYC).", "HSE06+SOC single point with band energies, 3 runs (12 atoms, 27 k-points): from 4.0 min (bands at 1 k-point) to 5.4 min (bands at 3 k-points) on 16 vCPUs (AMD EPYC), summing to 14 min.", "Together these used 4.5 vCPU-hours."]}}